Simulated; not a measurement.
{"formula": "PO2F", "space_group": "P2_12_12_1", "property": "Seebeck coefficient against doping and temperature", "of": {"carriers": "electrons"}, "method": {"name": "Boltzmann equation at a constant relaxation time, on HSE06's bands with spin–orbit coupling, as our own script fitted them to its levels and r²SCAN's", "program": "The DFT code and BoltzTraP2 26.3.1", "known_error": "In our only tests with gaps over 1 eV in r²SCAN, on three oxides and TiCoSb, whose gaps reach 2.2 eV, it fell short of all 14 measured coefficients, typically by a third. Our checks add no k-points between the lines that a note describes, so a value can occasionally be off by several times what they show, above all where many bands cross near an edge, as in a supercell."}, "notes": ["Each mass is that of one parabolic band with as many electrons and the same conductivity or Seebeck coefficient.", "The values without an axis are for grains of all orientations side by side.", "While one sign of carrier conducts, the coefficient depends on how the relaxation time changes with energy, and not on its length. The second set of values has scattering in proportion to the density of states, which in doped crystals missed measurements by more, nearly always falling short, and sometimes had the wrong sign.", "The highest power factor is sought among the dopings of 10¹⁷ to 10²¹ per cm³ that give the coefficient the carriers' own sign, and leave the Fermi level within 0.5 eV of the gap.", "Doping only moves the Fermi level in the static crystal's bands, which is crude at 10²¹ per cm³. Phonon drag and polarons are left out, and whether the crystal can be so doped or so heated isn't calculated.", "The remaining notes are on the crystal's structure and ground state.", "The gap in r²SCAN+rVV10 is typically 20 to 30% too narrow, by our tests."], "caution": "The crystal's structure or ground state is in some doubt; see the notes after the results.", "structure": {"cell": {"a": 4.597, "b": 4.745, "c": 8.902}, "sites": [["P", "4a", 0.3104, 0.1588, 0.0941], ["O", "4a", 0.134, 0.2812, 0.9558], ["O", "4a", 0.2365, 0.2608, 0.2421], ["F", "4a", 0.2192, 0.158, 0.5698]], "relaxed_in": "r²SCAN+rVV10", "starting_structure": "a calculated one from the Open Quantum Materials Database"}, "values": {"net_doping_per_cm3": [1e+18, 1e+19, 1e+20, 1e+21], "seebeck_coefficient_microvolt_per_K": {"300 K": [-422, -230, -78, null], "600 K": [-513, -316, -138, null], "900 K": [-566, -369, -182, null]}, "seebeck_coefficient_with_scattering_by_density_of_states_microvolt_per_K": {"300 K": [-376, -188, -52, null], "600 K": [-465, -270, -100, null], "900 K": [-517, -320, -138, null]}, "seebeck_coefficient_by_axis_microvolt_per_K": {"a": {"300 K": [-422, -230, -78, null], "600 K": [-513, -317, -138, null], "900 K": [-567, -369, -183, null]}, "b": {"300 K": [-422, -230, -78, null], "600 K": [-512, -316, -138, null], "900 K": [-566, -368, -182, null]}, "c": {"300 K": [null, null, -78, null], "600 K": [-512, -316, -138, null], "900 K": [-566, -369, -182, null]}}, "conductivity_over_relaxation_time_1e18_per_ohm_m_s": {"300 K": [0.048, 0.48, 4.7, null], "600 K": [0.047, 0.47, 4.6, null], "900 K": [0.046, 0.46, 4.5, null]}, "conductivity_over_relaxation_time_by_axis_1e18_per_ohm_m_s": {"a": {"300 K": [0.053, 0.53, 5.1, null], "600 K": [0.052, 0.51, 5.0, null], "900 K": [0.05, 0.5, 4.9, null]}, "b": {"300 K": [0.046, 0.46, 4.4, null], "600 K": [0.045, 0.44, 4.3, null], "900 K": [0.043, 0.43, 4.2, null]}, "c": {"300 K": [null, null, 4.5, null], "600 K": [0.045, 0.45, 4.4, null], "900 K": [0.044, 0.44, 4.3, null]}}, "fermi_level_above_the_conduction_band_bottom_eV": {"300 K": [-0.06, 0.01, 0.13, null], "600 K": [-0.18, -0.05, 0.11, null], "900 K": [-0.32, -0.13, 0.08, null]}, "conductivity_mass_in_electron_masses": {"300 K": [0.58, 0.59, 0.6, null], "600 K": [0.6, 0.6, 0.62, null], "900 K": [0.62, 0.62, 0.63, null]}, "seebeck_mass_in_electron_masses": {"300 K": [0.57, 0.58, 0.58, null], "600 K": [0.58, 0.58, 0.59, null], "900 K": [0.59, 0.59, 0.59, null]}, "highest_power_factor_over_relaxation_time_1e10_W_per_m_K2_s": {"300 K": 3.2, "600 K": 8.8, "900 K": 16}, "doping_at_that_power_factor_per_cm3": {"300 K": 4e+19, "600 K": 1e+20, "900 K": 2e+20}, "seebeck_coefficient_at_that_power_factor_microvolt_per_K": {"300 K": -132, "600 K": -133, "900 K": -134}, "gap_of_these_bands_eV": 7.71}, "ground_state": {"method": "r²SCAN+rVV10", "program": "dft", "energy_above_hull_meV_per_atom": 15, "magnetic_order": "none"}, "notes_on_the_results": {"notes": ["The bands are r²SCAN's, corrected by a fit to HSE06's own levels at 53 k-points. Near the edges the fit misses a point that is left out of it by about 1 meV, on average.", "The bands have a gap of 7.71 eV, against a gap of 6.48 eV in r²SCAN with spin–orbit coupling.", "Within 0.3 eV of their bottom, the conduction bands have minima at Γ (one valley).", "The sums count the calculated bands' states within 1.2 eV of the band edges, with BoltzTraP2's limit on the Fermi function's argument (fd._FD_XMAX) set to 60. For the second set, our script finds the mean squared velocity at each energy in bins of 0.005 meV, on up to eight randomly shifted k-meshes.", "BoltzTraP2 interpolated the bands from 421 k-points that symmetry leaves distinct, and misses further points near the edges by about 1 meV. The crystal's lattice planes lie up to 8.9 Å apart, so each k-point near a band edge was put on a line of 12 across the zone, at right angles to those planes. As a check, the sums were repeated with lines of half as many, and with a Fourier series that is smoother from one line to the next, each time with other random shifts. That changes the given tables of Seebeck coefficients and conductivities by 5% or less, with a coefficient's size taken as at least 86 μV/K and at most 500. Any that it changes by over 5%, or doesn't give, is null, as is an axis's coefficient wherever its conductivity is. So is any mass or power factor that rests on one, or itself changes by over 10%, or whose best doping isn't settled.", "A Seebeck coefficient is also null where the Fermi level would lie over 0.5 eV beyond the gap, which wasn't calculated.", "The remaining notes are on the crystal's structure and ground state.", "The crystal's relaxation moved far from the starting structure."]}, "run_times": {"this_property": ["r²SCAN single point, 2 runs (16 atoms): 11 s (48 k-points) and 25 s (192 k-points) on 4 vCPUs (AMD EPYC).", "r²SCAN single point with band energies (16 atoms, 48 k-points, bands at 84 k-points): 13 s on 16 vCPUs (AMD EPYC).", "r²SCAN single point with band energies (16 atoms, 48 k-points, bands at 19 k-points): 15 s on 4 vCPUs (AMD EPYC).", "r²SCAN+SOC single point with band energies, 4 runs (16 atoms, 48 k-points): from 17 s (bands at 25 k-points) to 23 s (bands at 111 k-points) on 16 vCPUs, summing to 79 s.", "Gaussian-process model of a hybrid's correction to the bands, 3 runs: 1 to 2 s each on 4 vCPUs (AMD EPYC), summing to 5 s.", "HSE06+SOC single point with band energies, 2 runs (16 atoms, 18 k-points, light settings): 79 s (bands at 20 k-points) and 88 s (bands at 25 k-points) on 16 vCPUs (AMD EPYC).", "r²SCAN+SOC single point with band energies, 2 runs (16 atoms, 48 k-points): 60 s (bands at 140 k-points) and 2.0 min (bands at 141 k-points) on 16 vCPUs (Intel Xeon).", "BoltzTraP2, band interpolation and Boltzmann transport, 3 runs (16 atoms, 20 bands): from 38 s (250 irreducible k-points) to 60 s (421 irreducible k-points) on 4 vCPUs (Intel Xeon), summing to 2.4 min.", "BoltzTraP2, band interpolation and search for valleys (16 atoms, 20 bands, 146 irreducible k-points): 4 s on 4 vCPUs (Intel Xeon).", "Together these used 2.2 vCPU-hours."]}}